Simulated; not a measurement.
{"formula": "Cs3Y3USe8", "space_group": "R-3m", "property": "refractive index and optical absorption", "method": {"name": "r²SCAN+rVV10 by independent particles, moved to HSE06's gap, without excitons, local fields, phonons or spin–orbit coupling", "program": "dft", "known_error": "We have no test on magnets, and in our tests on 54 other crystals with direct gaps over 1.2 eV, it missed the refractive index measured below the gap by 3% on average."}, "notes": ["Spin–orbit coupling, which is left out, splits a partly filled f shell, and may change the gap and this spectrum markedly.", "The onsets share the error of HSE06's gap. We have no test on such magnets, and in our tests on four magnetic dioxides of actinides HSE06 missed the measured gap by 0.3 eV on average.", "Coordinates of k are in the reciprocal axes of the conventional cell.", "The remaining notes are on the crystal's structure and ground state.", "A partly filled 5f shell has several states in r²SCAN, and a calculation can end in one that is up to 0.1 eV per atom above the lowest, with another gap and another ranking of the magnetic orders.", "The ground state's moments on uranium are the spins alone, without the orbital moments that spin–orbit coupling brings. The real moments on uranium, and their order, may be quite different, or they may vanish.", "r²SCAN puts the filled 5f levels of uranium too high and the empty ones too low, so the real gap may be much wider than r²SCAN's.", "r²SCAN+rVV10 can choose the wrong magnetic order, or give one to a crystal that really has none."], "caution": "Some of these results are doubtful; see the notes after them.", "values": {"refractive_index_at_long_wavelengths": 2.14, "electronic_permittivity": 4.57, "refractive_index_at_589_nm": 2.24, "refractive_index_at_589_nm_by_polarisation": {"across c": 2.3, "along c": 2.12}, "birefringence_at_long_wavelengths": 0.131, "birefringence_at_589_nm": 0.202, "abbe_number": null, "onset_of_direct_absorption_at_1_per_μm_eV": 2.43, "onset_above_band_gap_eV": 0.04, "onset_of_direct_absorption_at_10_per_μm_eV": 4.17, "direct_absorption_at_589_nm_per_μm": 0, "efficiency_of_an_ideal_solar_cell_0.5_μm_thick_by_direct_absorption_percent": 11.0}, "structure": {"cell": {"a": 8.354, "c": 25.293}, "sites": [["Cs", "9d", 0.5, 0, 0.5], ["Y", "9e", 0.5, 0, 0], ["U", "3a", 0, 0, 0], ["Se", "6c", 0, 0, 0.2716], ["Se", "18h", 0.1658, 0.8342, 0.0615]], "relaxed_in": "r²SCAN+rVV10", "starting_structure": "a calculated one from the Alexandria database"}, "ground_state": {"method": "r²SCAN+rVV10", "program": "dft", "energy_above_hull_meV_per_atom": 0, "magnetic_order": "ferromagnetic", "kind_of_order_is_decided_in_this_method": false}, "notes_on_the_results": {"notes": ["Every transition is moved up by 1.66 eV, which makes the least direct gap 2.38 eV, as in HSE06. That is also its band gap.", "The transition across r²SCAN+rVV10's least direct gap, at the zone-boundary point k = (0, 0.5, 1), is forbidden or nearly so: its Kane energy 2|p|²/m is under 0.01 eV. The first transition at that point whose mean Kane energy is 1 eV or more lies 2.29 eV higher.", "Some polarisation reaches 1 per μm at 2.41 eV, and at 3.60 eV all of them do, a spread of 1.20 eV. By axis, it is first reached at 2.41 eV across c and 3.56 eV along c. In between, the strongest absorption falls back to 0.90 per μm, at 2.85 eV.", "Up to 9 eV, the mean ε₂, smoothed by 0.1 eV, has peaks of 0.54 at 2.6 eV, 6.2 at 5.4 eV and 7.1 at 8.3 eV.", "The mean index rises by 0.1348 from 656 to 486 nm, for an Abbe number of 9.2, which doesn't count, since the crystal absorbs at or near those wavelengths.", "Sunlight (AM1.5G) offers 7.7 mA/cm² above the band gap of 2.38 eV, of which a film 500 nm thick on a mirror, with no reflection at its front, absorbs 5.7. With only the radiative loss of a perfect absorber with that gap, a film's efficiency would be 11.0%. That is as uncertain as the absorption near the edge.", "The shift exceeds the gap that it corrects, so the strength of the absorption near the edge is uncertain. Where that absorption is strong, the index is uncertain too, even at long wavelengths. In a magnet one shift for all transitions is crude, and those within an ion's own shell, which colour many such crystals, are missing. Its magnetic order, with its orbitals, has less symmetry than the given structure, and so adds to any difference between polarisations. Domains, or warmth, would average that part out. With uranium, spin–orbit coupling could lower the edge by anything from almost nothing to about 1.2 eV, and no value from this spectrum is corrected for that. If p, d or f levels of uranium form a band edge, spin–orbit coupling mixes them, which can brighten a weak or forbidden transition, though not one that parity forbids, and can shrink the spread between polarisations. r²SCAN+rVV10 misplaces the f levels of uranium, so the transitions from or to them are unreliable.", "The order of its spins splits polarisations that the given structure makes alike, so the spread of the onsets is unsure, and the birefringence may owe something to that order.", "The remaining notes are on the crystal's structure and ground state.", "The magnetic order is undecided, since the lowest states are too close to rank with confidence.", "A distortion to a lower symmetry strains the crystal by up to 0.2% and shifts atoms by up to 0.01 Å, which is averaged out in the structure that is given."]}, "run_times": {"this_property": ["HSE06 single point with band energies, with its SCF unconverged, 2 runs (15 atoms, 16 k-points, bands at 4 k-points, spin-polarised): 3.3 to 5.5 min each on 16 vCPUs (Intel Xeon).", "PBEsol+U single point, 2 runs (15 atoms, 6 k-points, spin-polarised): 21 to 95 s each on 4 vCPUs (Intel Xeon).", "PBEsol+U search for the lowest filling of the orbitals (15 atoms, 6 k-points, spin-polarised, light settings): 3.1 min on 4 vCPUs (Intel Xeon).", "HSE06 single point with band energies (15 atoms, 16 k-points, bands at 4 k-points, spin-polarised): 6.8 min on 32 vCPUs (Intel Xeon).", "r²SCAN+rVV10 single point with independent-particle optics, 2 runs (15 atoms, 84 k-points, spin-polarised): 13 min (1 k-point for the optics, 52 empty bands) and 46 min (115 empty bands, k·p interpolation between the k-points) on 16 vCPUs (Intel Xeon).", "Together these used 22 vCPU-hours."]}}